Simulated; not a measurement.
{"formula": "Cs2PbCd2Se4", "space_group": "C2/m", "property": "spin–orbit splittings at the band edges", "method": {"name": "r²SCAN with spin–orbit coupling", "program": "dft", "known_error": "In our tests on 11 semiconductors with no atom heavier than tellurium, r²SCAN's split-off energies were typically 5% under the measured ones (in Carrier and Wei, arXiv:cond-mat/0403409), while its gaps are usually too narrow, and its spin splittings have had only one test against measurement (Sakano et al., arXiv:1205.3005)."}, "notes": ["The bands, and so the gap, were made self-consistent with spin–orbit coupling, with no atom moved.", "The crystal has an inversion, which with time reversal keeps every level twofold, so no band's spins are split.", "Coordinates of k are in the reciprocal axes of the conventional cell."], "caution": "The crystal's structure or ground state is in some doubt; see the notes after the results.", "structure": {"cell": {"a": 16.606, "b": 4.421, "c": 8.403, "beta": 108.65}, "sites": [["Cs", "4i", 0.128, 0, 0.5436], ["Pb", "2a", 0, 0, 0], ["Cd", "4i", 0.3313, 0, 0.023], ["Se", "4i", 0.2045, 0, 0.1728], ["Se", "4i", 0.4813, 0, 0.2422]], "relaxed_in": "r²SCAN+rVV10", "starting_structure": "a calculated one from the Alexandria database"}, "values": {"r²SCAN_gap_without_the_coupling_eV": 1.86, "r²SCAN_gap_with_the_coupling_eV": 1.75, "valence_top_at": "near k = (0.96, 0.21, −0.5)", "conduction_bottom_at": "near k = (0.17, 0, 0.17)", "valence_spin_splitting_meV": 0, "valence_spin_splitting_coefficient_α_eV_Å": 0, "conduction_spin_splitting_meV": 0, "conduction_spin_splitting_coefficient_α_eV_Å": 0}, "ground_state": {"method": "r²SCAN+rVV10", "program": "dft", "energy_above_hull_meV_per_atom": 5, "magnetic_order": "none"}, "notes_on_the_results": {"notes": ["Without the coupling, neither edge is a threefold level that lies clear of the other bands, so no split-off energy is given.", "The remaining notes are on the crystal's structure and ground state.", "Spin–orbit coupling narrows the gap in r²SCAN+rVV10 little, if at all. In our tests on such compounds of Pb, Bi or Po, that gap was typically 20 to 30% narrower than HSE06's, which may itself be too wide."]}, "run_times": {"this_property": ["r²SCAN single point, 2 runs (9 atoms): 11 s (36 k-points) and 26 s (144 k-points) on 4 vCPUs (Intel Xeon).", "r²SCAN single point with band energies (9 atoms, 36 k-points, bands at 86 k-points): 15 s on 16 vCPUs (Intel Xeon).", "r²SCAN single point with band energies, 3 runs (9 atoms, 36 k-points): from 13 s (bands at 11 k-points) to 20 s (bands at 41 k-points) on 4 vCPUs (Intel Xeon), summing to 50 s.", "r²SCAN+SOC single point with band energies (9 atoms, 36 k-points, with a search for the band edges over many further k-points): 14 s on 16 vCPUs (Intel Xeon).", "Together these used 14 vCPU-minutes."]}}